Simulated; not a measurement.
{"formula": "ScAlCO", "space_group": "P6_3mc", "property": "quasiparticle band gap", "method": {"name": "G₀W₀ from r²SCAN, without phonons or spin–orbit coupling", "program": "dft", "known_error": "In our tests on 25 oxides such as SnO₂, CaO and LaAlO₃, G₀W₀ from r²SCAN missed 12 measured band gaps by 0.4 eV on average, either way, and lay 0.3 above 13 edges of absorption."}, "notes": ["Excitons absorb light below this gap: by some tens of meV in a covalent semiconductor, by up to several tenths of an eV in an oxide, and by 1 to 4 eV where molecular ions or separate groups, such as NO₂⁻ or VO₄³⁻, hold them.", "The DFT code gives the quasiparticle levels, and our own scripts extrapolate them in plane waves and k-points and interpolate them onto a denser mesh of k-points."], "values": {"band_gap_eV": 2.58, "gap_type": "indirect", "valence_top_at": "Γ", "conduction_bottom_at": "M", "least_direct_gap_eV": 3.76, "least_direct_gap_at": "M", "numerical_error_eV": 0.06, "quasiparticle_weight_at_valence_top": 0.77, "quasiparticle_weight_at_conduction_bottom": 0.77, "gap_between_the_same_states_in_r²SCAN_eV": 1.51, "gap_between_the_same_states_with_bare_exchange_eV": 9.3}, "structure": {"cell": {"a": 3.245, "c": 10.177}, "sites": [["Sc", "2b", "1/3", "2/3", 0], ["Al", "2a", 0, 0, 0.2167], ["C", "2b", "1/3", "2/3", 0.6381], ["O", "2a", 0, 0, 0.3932]], "relaxed_in": "r²SCAN", "starting_structure": "a calculated one from the Materials Project"}, "ground_state": {"method": "r²SCAN", "program": "dft", "energy_above_hull_meV_per_atom": 0, "band_gap_eV": 1.51, "magnetic_order": "none"}, "notes_on_the_results": {"notes": ["On 147 k-points, with the screening and the empty bands cut off at 100 eV, G₀W₀'s gap is an unconverged 2.47 eV. Extrapolating the mesh, from 72 and 147 points, changes that by +0.01 eV. Extrapolating the basis, by runs with harder PAW files and cutoffs of up to 260 eV on a coarser mesh, and by a remainder that is fitted to higher cutoffs in small cells, changes it by +0.10 eV. The numerical error is about ±0.06 eV, mostly from the basis."]}, "run_times": {"this_property": ["G₀W₀@r²SCAN quasiparticle energies with their ground state, 6 runs (8 atoms): from 5 s (16 k-points, 235 bands, 100 eV screening cutoff) to 36 s (16 k-points, 915 bands, 260 eV screening cutoff) on 4 vCPUs (AMD EPYC), summing to 2.0 min.", "r²SCAN single point with band energies (8 atoms, 147 k-points, bands at 27 k-points): 8 s on 4 vCPUs (Intel Xeon Platinum 8259CL).", "Together these used 8.6 vCPU-minutes."]}}